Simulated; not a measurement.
{"formula": "MgCr2O4", "space_group": "Cmcm", "property": "relaxed structure and ground state", "method": {"name": "r²SCAN", "program": "dft", "in_general": "The crystal is relaxed with density functional theory in a plane-wave PAW code, using r²SCAN, a meta-GGA functional, with spin. DFT starts from a learned potential's guess (PET-MAD or PET-OMat) where that lies near the starting structure, and from the starting structure too where the guess goes far. A few collinear magnetic orders are tried wherever a moment survives, and the relaxation keeps the starting symmetry unless such an order lowers it. All this is at 0 K, for perfectly ordered crystals, without zero-point energy, spin–orbit coupling, a Hubbard U or long-range dispersion forces."}, "caution": "Some of these results are doubtful; see the notes after them.", "values": {"volume_Å3_per_atom": 9.31, "density_g_per_cm3": 4.9, "formation_energy_eV_per_atom": -2.545, "cohesive_energy_eV_per_atom": 5.41, "band_gap_eV": 2.12, "least_direct_gap_eV": 2.27, "magnetic_order": "antiferromagnetic", "net_spin_moment_μB_per_formula_unit": 0.0, "largest_atomic_spin_moment_μB": 2.34}, "structure": {"cell": {"a": 2.842, "b": 9.485, "c": 9.674}, "sites": [["Mg", "4c", 0, 0.1129, 0.25], ["Cr", "8f", 0, 0.3677, 0.0713], ["O", "4a", 0, 0, 0], ["O", "4c", 0, 0.4618, 0.25], ["O", "8f", 0, 0.2716, 0.6142]], "relaxed_in": "r²SCAN", "starting_structure": "a calculated one from the Materials Project", "before_relaxation": {"space_group": "Cmcm", "cell": {"a": 2.926, "b": 9.672, "c": 9.829}, "sites": [["Mg", "4c", 0, 0.1092, 0.25], ["Cr", "8f", 0, 0.3668, 0.0717], ["O", "4a", 0, 0, 0], ["O", "4c", 0, 0.4633, 0.25], ["O", "8f", 0, 0.2703, 0.6136]]}}, "notes_on_the_results": {"notes": ["Relaxed MgCr₂O₄: space group Cmcm, 14 atoms in the primitive cell, 9.31 Å³ per atom, 4.90 g/cm³", "Neighbours: Mg has 8 O (2 at 2.02, 4 at 2.22 and 2 at 2.64 Å). Cr has 6 O at 1.95 to 2.02 Å [CrO₆ octahedron, angles 83 to 97°]. O1 has 4 Cr at 2.02 Å and 2 Mg at 2.64 Å. O2 has 2 Cr at 1.95 Å and 2 Mg at 2.02 Å. O3 has 3 Cr (2 at 1.98 and 1 at 2.01 Å) and 2 Mg at 2.22 Å. The shortest Mg–Mg distance is 2.84 Å, Cr–Cr 2.84 Å and Mg–Cr 2.97 Å.", "Formation energy: −2.545 eV per atom, from hcp Mg (space group P6_3/mmc), antiferromagnetic bcc Cr (space group Im-3m) and O₂ molecules.", "Magnetism: antiferromagnetic, with no net moment. Spins are opposed in all of the Cr–Cr pairs at 2.84 Å and in all at 2.86 Å. The pairs that O bridges at over 140° are Cr–O–Cr at 4.04 Å (180°), all parallel. The moments within atomic spheres, whose radii are about 0.4 of each atom's shortest bond and so grow with it, are Cr ±2.34, O2 ±0.04 μB.", "This is the lowest state found from 14 collinear starts. On the structure relaxed from parallel spins, rougher runs with fewer k-points give the states these energies in meV per Cr, by the share of Cr–Cr pairs that are opposed: this order (all at 2.87 Å, all at 2.89 Å, none at 3.44 Å and none at 4.08 Å), −70; all at 2.87 Å, none at 2.89 Å, none at 3.44 Å and all at 4.08 Å, −67; all at 2.87 Å, all at 2.89 Å, all at 3.44 Å and none at 4.08 Å, −67; all at 2.87 Å, none at 2.89 Å, all at 3.44 Å and all at 4.08 Å, −64; parallel, 0. With each relaxed and with the full k-points, this state lies 80 meV per Cr below parallel spins. The list leaves out further states, from −42 up.", "This order shifts atoms by up to 0.01 Å, which is averaged out in the structure above.", "Band gap (r²SCAN): 2.12 eV, indirect. The least direct gap is 2.27 eV. That is in the zone of the magnetic cell, which is twice as large as the crystal's primitive cell and folds its bands."]}, "run_times": {"this_calculation": ["r²SCAN single point, 17 runs: from 5 s (14 atoms, 48 k-points, spin-polarised, light settings) to 98 s (28 atoms, 160 k-points, spin-polarised) on 4 vCPUs, summing to 4.4 min.", "r²SCAN single point, 2 runs (spin-polarised): 10 s (14 atoms, 324 k-points) and 11 s (28 atoms, 160 k-points) on 16 vCPUs.", "r²SCAN single point (28 atoms, 160 k-points, spin-polarised): 3 s on one H100 GPU.", "r²SCAN relaxation, 2 runs (spin-polarised, 6 steps): 58 s (28 atoms, 40 k-points) and 69 s (14 atoms, 80 k-points) on 4 vCPUs.", "r²SCAN relaxation, 2 runs (28 atoms, 40 k-points, spin-polarised, 6 steps): 8 to 9 s each on 16 vCPUs (AMD EPYC).", "r²SCAN single point with band energies, 3 runs (28 atoms, 160 k-points, spin-polarised): from 16 s (bands at 26 k-points) to 48 s (bands at 10 k-points) on 16 vCPUs, summing to 1.7 min.", "Together these used 63 vCPU-minutes and 3 s of an H100."]}}